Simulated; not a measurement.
{"formula": "Ag2CuAsO4", "space_group": "P1", "property": "dielectric response", "method": {"name": "r²SCAN perturbation theory, at 0 K", "program": "dft"}, "notes": ["In our tests on crystals that have gaps under 1.5 eV and no Pb or Bi, the electronic permittivity was up to 40% off.", "Our six compounds of Cu had electronic permittivities 15 to 38% too high.", "The indices and the reflectance, at normal incidence, hold well below the gap and above the vibrations, and the polarisability is by Clausius and Mossotti's relation. A single permittivity is a mean over directions, and the single index and the reflectance follow from the mean electronic permittivity. The principal indices are listed lowest first, and the birefringence is their spread.", "Tensors have x along a and y in the plane of a and b, and a Born tensor is that of the atom at its site's listed position, with a row for each direction of the field. An element's sites are numbered in the structure's order.", "The listed frequencies are harmonic, at Γ and transverse, with each degenerate set given once. Stability away from Γ wasn't calculated.", "The static permittivity is for a cell that keeps its shape, so it leaves out any part from a piezoelectric strain.", "The remaining notes are on the crystal's structure and ground state.", "r²SCAN binds monovalent Cu in oxides too weakly against divalent Cu and the metal, by about 0.1 eV for each Cu atom in our test against measurement. So it makes Cu₂O unstable against CuO and Cu, though the real one is stable.", "r²SCAN puts Cu's and Ag's filled d levels too high, so such a compound's gap is typically 0.8 to 1.5 eV too narrow, and can close."], "caution": "Some of these results are doubtful; see the notes after them.", "structure": {"cell": {"a": 4.998, "b": 5.058, "c": 5.294, "alpha": 63.7, "beta": 64.95, "gamma": 85.22}, "sites": [["Ag", "1a", 0, 0, 0], ["Ag", "1a", 0.1661, 0.7502, 0.5344], ["Cu", "1a", 0.3814, 0.6061, 0.9755], ["As", "1a", 0.7407, 0.3126, 0.4837], ["O", "1a", 0.0924, 0.2628, 0.2618], ["O", "1a", 0.5272, 0.9908, 0.6308], ["O", "1a", 0.6147, 0.5976, 0.2576], ["O", "1a", 0.753, 0.3794, 0.7667]], "relaxed_in": "r²SCAN", "starting_structure": "a calculated one from the Alexandria database"}, "values": {"static_permittivity": 11.5, "electronic_permittivity": 6.28, "ionic_permittivity": 5.2, "refractive_index": 2.51, "principal_refractive_indices": [2.423, 2.493, 2.598], "birefringence": 0.174, "reflectance_below_the_gap": 0.185, "electronic_polarisability_Å3_per_formula_unit": 16.4, "static_permittivity_tensor": [[11.2, -0.4, -0.4], [-0.4, 11.2, 0.7], [-0.4, 0.7, 12.1]], "electronic_permittivity_tensor": [[6.4, -0.21, -0.14], [-0.21, 6.41, 0.29], [-0.14, 0.29, 6.04]], "born_charges_e": [{"site": "Ag1", "mean": 1.31, "tensor": [[1.36, -0.08, -0.2], [0.1, 1.32, -0.03], [-0.13, -0.1, 1.25]]}, {"site": "Ag2", "mean": 1.4, "tensor": [[1.58, -0.01, -0.12], [0.09, 1.52, -0.1], [-0.07, -0.06, 1.12]]}, {"site": "Cu", "mean": 0.97, "tensor": [[0.75, 0.34, -0.22], [0.08, 0.96, -0.63], [-0.23, -0.58, 1.2]]}, {"site": "As", "mean": 3.53, "tensor": [[3.4, 0.23, 0.17], [0.08, 3.66, -0.08], [-0.4, -0.4, 3.54]]}, {"site": "O1", "mean": -1.94, "tensor": [[-1.91, 0.21, 0.66], [0.02, -2.0, 0.08], [0.58, 0.06, -1.92]]}, {"site": "O2", "mean": -1.66, "tensor": [[-1.35, -0.35, 0.19], [-0.66, -1.94, 0.77], [0.57, 0.79, -1.69]]}, {"site": "O3", "mean": -1.73, "tensor": [[-1.89, 0.05, 0.06], [0.44, -1.62, 0.26], [-0.07, 0.38, -1.69]]}, {"site": "O4", "mean": -1.88, "tensor": [[-1.94, -0.39, -0.54], [-0.15, -1.9, -0.27], [-0.24, -0.11, -1.82]]}], "infrared_active_frequencies_cm-1": [64, 68, 78, 81, 106, 120, 137, 150, 176, 212, 231, 292, 329, 339, 366, 390, 472, 729, 756, 766, 824], "permittivity_that_each_adds": [0.09, 0.46, 0.74, 0.32, 0.31, 0.53, 0.25, 0.4, 0.2, 0.02, 0.07, 0.13, 0.16, 0.38, 0.25, 0.17, 0.23, 0.15, 0.12, 0.12, 0.11], "other_optical_frequencies_cm-1": [], "highest_polar_longitudinal_frequency_cm-1": 855}, "ground_state": {"method": "r²SCAN", "program": "dft", "energy_above_hull_meV_per_atom": 71, "magnetic_order": "none"}, "notes_on_the_results": {"notes": ["The k-mesh may be coarse for the vibrations. It wasn't refined further, since a small error in their forces would change the static permittivity by under 4%.", "The least direct gap is only 0.83 eV in r²SCAN, whose gaps are usually too narrow, so the electronic permittivity and the figures that follow from it may be too large. In our tests r²SCAN's ε∞ was 7% above measurement in GaAs, but 29% in Cu₂O, whose band edge has d states.", "Of the 5.20 that the ions add to the mean permittivity, 0.74 comes from the vibration at 78 cm⁻¹ (kinetic energy 67% Ag and 14% Cu), 0.53 from that at 120 cm⁻¹ (33% Ag, 31% O and 25% Cu) and 0.46 from that at 68 cm⁻¹ (71% Ag and 14% O). The polar vibrations' mean frequency, weighted by what each adds and taken over inverse squares, is 115 cm⁻¹.", "The lowest optical vibration's kinetic energy is 90% Ag, and the highest one's 90% O."], "on_the_method": {"known_error": "In our tests against measurements, in r²SCAN, electronic permittivities over 5, in transition metals' compounds, were typically 16% too high (12 crystals), and static ones under 20 in those compounds were 13% off (10, mostly measured at room temperature)."}}, "run_times": {"this_property": ["r²SCAN DFPT Γ-point phonons, permittivity and Born charges with their ground state (8 atoms, 216 k-points, further k-points of its own for the field's response): 1.9 min on 16 vCPUs (AMD EPYC)."]}}